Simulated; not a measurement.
{"formula": "Sr3Rh4Sn13", "space_group": "Pm-3n", "property": "pair of antisites", "of": {"defect": "Sn and Sr on each other's sites", "charge": 0}, "method": {"name": "r²SCAN supercell, relaxed in a fixed cell", "program": "dft", "known_error": "It wasn't checked against measurement; in our tests larger cells changed it by up to 0.52 eV, and may change it by more where the two atoms aren't neighbours or leave their sites."}, "notes": ["Two nearby atoms of unlike elements, from among Rh, Sn and Sr, were exchanged in a supercell of 80 atoms that repeats every 14.0 Å, and all atoms were relaxed in the fixed cell.", "An element's sites are numbered in the order in which the structure lists them.", "The values leave out spin–orbit coupling."], "values": {"energy_to_exchange_two_nearby_atoms_eV": 1.0}, "structure": {"cell": {"a": 9.865}, "sites": [["Sr", "6c", 0.25, 0, 0.5], ["Rh", "8e", 0.25, 0.25, 0.25], ["Sn", "2a", 0, 0, 0], ["Sn", "24k", 0, 0.1535, 0.2993]], "relaxed_in": "r²SCAN", "starting_structure": "a measured one from the Crystallography Open Database"}, "ground_state": {"method": "r²SCAN", "program": "dft", "energy_above_hull_meV_per_atom": 5, "magnetic_order": "none"}, "notes_on_the_results": {"notes": ["The cheapest pair that stays exchanged is Sn1–Sr (5.51 Å), whose exchange takes 1.00 eV.", "The mean distance to the atoms that were nearest to each site goes from 3.32 to 3.54 Å with Sr on Sn1's site (12 Sn, which end at 3.35 to 3.65 Å) and from 3.49 to 3.54 Å with Sn on Sr's site (4 Rh and 12 Sn, which end at 3.11 to 3.95 Å). Those atoms are each site's nearest before the swap, and needn't be so afterwards. The distances that shorten by 0.4 Å or more, to under 3.6 Å, are 3 Sn–Sn from 3.96 to 3.35 Å, 2 Sn–Sn from 3.96 to 3.45 Å and 2 Sn–Sn from 3.96 to 3.55 Å. One Sn atom moves by 0.7 Å.", "The swap is set against the supercell relaxed without it, which lies 0.06 eV under the undistorted crystal. A learned potential (PET-OMat) gave DFT its first guesses, and found no other low minimum by pushing the atoms around this pair, leaving aside any in which it goes back. Also relaxed: Sn2–Sr (3.45 Å), 1.16 eV higher; Rh–Sr (6.04 Å) from a pushed guess, 2.74 eV higher; Rh–Sr (6.04 Å) from its first guess, 3.31 eV higher. Part of that comparison is only on the relaxation's coarser k-points. Rh–Sr (3.49 Å) doesn't count, since on relaxing one of the two atoms goes back to its own site. Further pairs were relaxed only with that potential, which puts Rh–Sn2 (2.69 Å), Sn2–Sr (3.51 Å) and Rh–Sn1 (4.27 Å) higher, though it can misrank them."]}, "run_times": {"this_property": ["The learned potential PET-OMat, relaxations of a supercell with an antisite pair, 2 runs (80 atoms): 77 s (6 defect positions) and 2.4 min (1 defect position) on 16 vCPUs (AMD EPYC).", "r²SCAN relaxation in a fixed cell, 7 runs (80 atoms, 2×2×2 k-mesh): from 1.8 min (7 steps) to 3.8 min (17 steps) on 16 vCPUs (AMD EPYC), summing to 18 min.", "r²SCAN single point, 15 runs: from 46 s (40 atoms, 250 k-points) to 10 min (80 atoms, 5×5×5 k-mesh) on 16 vCPUs (AMD EPYC), summing to 52 min.", "r²SCAN single point (40 atoms, 16 k-points): 29 s on 4 vCPUs (AMD EPYC).", "Together these used 20 vCPU-hours.", "Its runs, timed or not, include those on the perfect crystal."]}}